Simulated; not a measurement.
{"formula": "BaCoOS", "space_group": "Cmcm", "property": "effective masses", "method": {"name": "r²SCAN without spin–orbit coupling or phonons, as the bare bands' conductivity masses, averaged over each edge's carriers at 300 K", "program": "The DFT code and BoltzTraP2 26.3.1", "known_error": "We have no test on magnets or on bands as narrow as its holes', whose masses depend strongly on the functional, and whose real carriers often hop as small polarons."}, "notes": ["A carrier's mass is the harmonic mean over directions.", "The distance to the next band is the least at one k-point, among the states within 0.1 eV of the edge.", "The masses are averaged over magnetic domains.", "The moments are held in their order, which a real crystal may have lost at 300 K. Another order, even of nearly the same energy, can halve or double a heavy mass.", "The remaining notes are on the crystal's structure and ground state.", "r²SCAN can choose the wrong magnetic order, or give one to a crystal that really has none.", "r²SCAN puts the magnetic metals Cr, Fe and Co too low in energy beside many of their compounds, so this crystal's energy above the hull may be too high."], "caution": "Some of these results are doubtful; see the notes after them.", "structure": {"cell": {"a": 3.961, "b": 12.708, "c": 6.089}, "sites": [["Ba", "4c", 0, 0.386, 0.25], ["Co", "4c", 0, 0.0939, 0.25], ["O", "4a", 0, 0, 0], ["S", "4c", 0, 0.6874, 0.25]], "relaxed_in": "r²SCAN", "starting_structure": "a calculated one from the Materials Project"}, "values": {"electron_mass_mₑ": 2.2, "electron_masses_by_direction_mₑ": {"along a": 1.4, "along b": 1.8, "along c": 13}, "electron_density_of_states_mass_mₑ": 5.4, "effective_density_of_conduction_states_at_300_K_per_cm3": 3.1e+20, "distance_to_the_next_conduction_band_of_its_spin_eV": 0.0, "hole_mass_mₑ": 4.8, "hole_masses_by_direction_mₑ": {"along c": 2.5, "along a": 7.1, "along b": 11}, "hole_density_of_states_mass_mₑ": 6.4, "effective_density_of_valence_states_at_300_K_per_cm3": 4e+20, "distance_to_the_next_valence_band_of_its_spin_eV": 0.07}, "ground_state": {"method": "r²SCAN", "program": "dft", "energy_above_hull_meV_per_atom": 15, "magnetic_order": "antiferromagnetic"}, "notes_on_the_results": {"notes": ["The gap of these bands, 1.30 eV, is well under HSE06's, 3.12, but HSE06 can overstate the gaps of such compounds, so either may be the nearer.", "The magnetic cell is twice as large as the crystal's primitive cell. That folds the bands, so the next band can be the same one, brought from another wavevector.", "The remaining notes are on the crystal's structure and ground state.", "Without a U, the gap in r²SCAN of a compound with moments on an open d shell can be several times too narrow."]}, "run_times": {"this_property": ["r²SCAN single point with band energies, 6 runs (16 atoms, 120 k-points, spin-polarised): from 8 s (bands at 2 k-points) to 46 s (bands at 285 k-points) on 16 vCPUs (AMD EPYC), summing to 3.1 min.", "BoltzTraP2, band interpolation and Boltzmann transport (16 atoms, 20 bands, 581 irreducible k-points): 15 s on 4 vCPUs (AMD EPYC).", "Together these used 50 vCPU-minutes."]}}